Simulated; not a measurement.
{"formula": "Rb2NpZrO6", "space_group": "Fm-3m", "property": "band gap", "method": {"name": "HSE06, without phonons or spin–orbit coupling", "program": "dft", "known_error": "We have no test on such magnets, and in our tests on four magnetic dioxides of actinides HSE06 missed the measured gap by 0.3 eV on average."}, "notes": ["Whether the gap is direct is judged in the zone of the magnetic cell, which is twice as large as the crystal's primitive cell and folds its bands.", "Spin–orbit coupling, which is left out, splits a partly filled f shell, and may change this gap markedly.", "The remaining notes are on the crystal's structure and ground state.", "A partly filled 5f shell has several states in r²SCAN, and a calculation can end in one that is up to 0.1 eV per atom above the lowest, with another gap and another ranking of the magnetic orders.", "The ground state's moments on neptunium are the spins alone, without the orbital moments that spin–orbit coupling brings. The real moments on neptunium, and their order, may be quite different, or they may vanish.", "r²SCAN puts the filled 5f levels of neptunium too high and the empty ones too low, so the real gap may be much wider than r²SCAN's, as it was by 1.5 to 2 eV in our tests of three dioxides.", "r²SCAN can choose the wrong magnetic order, or give one to a crystal that really has none."], "structure": {"cell": {"a": 8.415}, "sites": [["Rb", "8c", 0.25, 0.25, 0.25], ["Np", "4a", 0, 0, 0], ["Zr", "4b", 0.5, 0.5, 0.5], ["O", "24e", 0.2477, 0, 0]], "relaxed_in": "r²SCAN", "starting_structure": "a calculated one from the Alexandria database"}, "values": {"band_gap_eV": 3.57, "gap_type": "indirect, but nearly direct", "least_direct_gap_eV": 3.59, "band_gap_with_spin_orbit_eV": null}, "ground_state": {"method": "r²SCAN", "program": "dft", "energy_above_hull_meV_per_atom": 43, "band_gap_eV": 2.08, "band_gap_with_spin_orbit_eV": 1.85, "magnetic_order": "antiferromagnetic"}, "notes_on_the_results": {"notes": ["HSE06 with spin–orbit coupling isn't set up here for magnets. The change that the coupling makes in r²SCAN would leave a gap of 3.34 eV, but what it does to this partly filled shell there needn't hold in HSE06."]}, "run_times": {"this_property": ["HSE06 single point with band energies, 2 runs (20 atoms, 36 k-points, bands at 3 k-points, spin-polarised): 2.5 to 6.2 min each on 16 vCPUs.", "PBEsol+U single point, 2 runs (20 atoms, 16 k-points, spin-polarised): 14 to 21 s each on 4 vCPUs (Intel Xeon).", "PBEsol+U search for the lowest filling of the orbitals (20 atoms, 16 k-points, spin-polarised, light settings): 29 s on 4 vCPUs (Intel Xeon).", "Together these used 2.4 vCPU-hours."]}}